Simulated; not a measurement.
{"material": "amorphous Ge₃₁S₄₀Te₂₉", "family": "infrared chalcogenide glasses", "design": {"base": "Te", "second": "S", "second_percent": 40, "third": "Ge", "third_percent": 31, "fourth": null, "fourth_percent": 0}, "nominal_atomic_percent": {"Ge": 31.0, "S": 40.0, "Te": 29.0}, "method": "One cell of this glass, which learned potentials quenched from the melt and DFT then relaxed. One cell's values scatter about the glass's. The melts were cooled under a load, which was chosen to bring six trial glasses near their measured densities. So fast a quench leaves more disorder than a real glass has, and the composition may really crystallise or unmix. VASP then calculated the cells in r²SCAN+rVV10 at one k-point, without spin. A cell counts as relaxed if no force is over 0.15 eV/Å. A learned potential proposes how the ions follow a strain or a field, and directions in which it slides are pinned. That can leave one cell's modulus a fifth too high. The moduli are Voigt's averages, an upper bound. Neighbours are counted within 0.4 Å of the sum of their covalent radii but not across four-membered rings, and their means are over the atoms. The mean bond length averages each kind of bond's median. The formation energy is from the elements' crystals and molecules, whose runs had their own cutoff and k-meshes, with no correction. The electrons' responses are plain r²SCAN's. The spectrum is of independent electrons on a finer mesh, with the empty bands raised by HSE06's shift. Tauc's line is fitted where α is 100,000 to 400,000 per cm. The index is at 1550 nm, from that spectrum alone. The index leaves out the defects' absorption, below the Tauc gap or under 0.25 eV in r²SCAN. A nearly gapless cell's index can be a fifth from the others'.", "check_against_measurements": {"summary": "Against measurements on chalcogenide films and glasses, this method's mean error, and its root-mean-square error in a change, were: density 3% low and 4% (32 cases, and 1 with no value); Young's modulus 14% low and 20% (32 cases); index 7% high and 11% (18 cases); dielectric constant κ 4% high and 24% (8 cases, and 2 with no value); Tauc gap 22% low and 29% (27 cases). Over amorphous materials of all sorts, they were 1% high and 2% for 50 bond lengths, and 1% high and 13% for 53 coordination numbers. Between like materials the Tauc gap did no better than predicting no change. There were too few cases to judge dielectric constant κ. No formation energy or thermal conductivity was compared.", "properties": {"density": {"bar": "met", "least_change_taken_as_resolved": "10%"}, "Young's modulus": {"bar": "missed, with an error in a change of 20%, against a bar of 13% and 44% for predicting no change", "least_change_taken_as_resolved": "22%"}, "refractive index": {"bar": "missed, with an error in a change of 11%, against a bar of 3.5% and 22% for predicting no change", "least_change_taken_as_resolved": "13%"}, "mean bond length": {"bar": "missed, with an error in a change of 2.7% among films, against a bar of 2% and 22% for predicting no change", "least_change_taken_as_resolved": "4%"}, "mean coordination number": {"bar": "missed, with an error in a change of 13% (15% among films), against a bar of 10% and 69% for predicting no change", "least_change_taken_as_resolved": "17%"}}, "failed": {"Tauc gap, between like materials": "an error in a change of 29%, against a bar of 9% and 24% for predicting no change"}}, "atoms_in_the_cell": {"Ge": 31, "S": 40, "Te": 29}, "density_g_per_cm3": 4.015, "youngs_modulus_gpa": 20.313, "mean_coordination": 2.62, "mean_bond_length_angstrom": 2.4, "formation_energy_ev_per_atom": -0.144, "static_dielectric_constant": 14.344, "refractive_index": 2.895, "tauc_gap_ev": 0.818, "bulk_modulus_gpa": 14.34, "shear_modulus_gpa": 8.036, "electronic_dielectric_constant": 7.978, "hse06_gap_between_levels_at_gamma_ev": 1.283, "failures": [], "structure_from_the_learned_potential": {"cubic_cell_side_angstrom": 14.365, "positions_angstrom": {"Ge": [[10.354, 9.878, 0.313], [8.3, 12.163, 6.025], [7.1, 1.295, 6.339], [0.987, 2.943, 9.126], [3.196, 0.823, 7.174], [13.57, 0.735, 14.233], [2.056, 14.086, 2.594], [13.115, 11.695, 9.583], [9.931, 6.021, 1.776], [11.579, 4.258, 4.205], [7.084, 14.222, 0.697], [14.145, 9.262, 6.219], [2.951, 10.287, 12.949], [12.483, 0.773, 3.047], [7.172, 8.217, 13.114], [6.876, 7.904, 9.837], [7.537, 8.185, 6.481], [8.137, 5.025, 4.583], [1.499, 13.231, 0.062], [8.522, 14.225, 9.183], [2.904, 12.457, 10.644], [4.324, 2.042, 13.751], [9.766, 12.843, 2.823], [12.875, 7.571, 3.047], [3.28, 10.719, 2.138], [1.554, 12.076, 7.116], [11.269, 14.121, 11.566], [2.978, 4.976, 9.95], [4.974, 6.905, 10.994], [1.057, 8.482, 0.891], [6.196, 0.308, 11.827]], "S": [[1.408, 11.873, 12.479], [13.388, 9.45, 4.107], [1.772, 8.38, 13.153], [10.647, 0.287, 1.839], [6.032, 8.849, 8.006], [13.663, 2.066, 1.676], [6.658, 6.174, 5.825], [1.636, 0.821, 8.831], [3.406, 12.441, 3.529], [7.975, 6.099, 13.067], [1.843, 10.187, 6.006], [5.035, 7.526, 13.14], [10.888, 11.063, 2.225], [13.531, 12.975, 0.446], [5.104, 4.685, 10.539], [12.72, 13.895, 9.853], [10.136, 5.28, 5.572], [2.32, 4.297, 7.926], [7.053, 13.069, 13.132], [7.846, 5.993, 2.548], [10.662, 7.708, 3.028], [9.519, 0.955, 10.861], [13.293, 7.856, 0.841], [11.864, 1.382, 12.976], [3.982, 0.603, 12.006], [1.011, 11.386, 9.254], [3.613, 12.962, 7.252], [7.567, 12.884, 2.409], [1.151, 0.865, 13.244], [6.518, 13.534, 5.909], [2.913, 7.181, 10.134], [4.016, 10.402, 11.038], [8.904, 1.428, 7.64], [6.357, 14.006, 9.746], [1.107, 10.564, 1.639], [10.072, 13.12, 5.019], [4.338, 11.018, 0.164], [10.871, 4.039, 2.106], [7.671, 9.411, 11.289], [1.681, 3.618, 11.156]], "Te": [[9.105, 11.785, 8.506], [12.044, 4.361, 11.055], [3.57, 4.034, 4.358], [4.318, 8.62, 3.283], [12.886, 8.166, 9.463], [13.88, 12.957, 3.554], [12.476, 10.417, 11.8], [10.176, 11.867, 12.326], [3.028, 4.203, 0.049], [14.005, 6.905, 7.223], [2.262, 6.911, 2.519], [14.281, 13.915, 6.216], [7.518, 10.05, 4.64], [11.884, 1.926, 5.26], [6.791, 2.768, 12.751], [13.922, 5.399, 3.993], [12.848, 3.317, 8.62], [10.309, 6.374, 13.568], [4.94, 4.346, 2.018], [2.034, 1.684, 4.94], [12.255, 10.819, 7.241], [13.756, 6.45, 11.39], [4.738, 0.597, 1.493], [5.158, 2.43, 7.646], [7.747, 9.658, 0.763], [7.599, 2.509, 4.093], [8.558, 1.99, 0.326], [8.757, 6.203, 9.351], [9.825, 8.096, 7.683]]}}, "structure_relaxed_by_dft": {"cubic_cell_side_angstrom": 14.41, "positions_angstrom": {"Ge": [[10.384, 10.01, 0.251], [8.474, 12.019, 6.111], [7.164, 1.282, 6.461], [0.931, 2.952, 9.128], [3.207, 0.853, 7.204], [13.734, 0.715, 14.404], [2.37, 13.887, 2.459], [13.166, 11.802, 9.601], [9.949, 6.021, 1.833], [11.62, 4.338, 4.286], [7.108, 14.207, 0.749], [14.178, 9.371, 6.182], [2.949, 10.211, 12.939], [12.55, 0.724, 3.123], [7.206, 8.293, 13.076], [6.825, 7.943, 9.771], [7.159, 8.249, 6.293], [8.083, 5.019, 4.606], [1.562, 13.152, 0.087], [8.77, 0.056, 9.287], [2.866, 12.473, 10.656], [4.244, 2.17, 13.761], [9.846, 12.865, 2.872], [12.881, 7.626, 3.041], [3.49, 10.479, 2.134], [1.577, 12.148, 7.131], [11.461, 14.282, 11.698], [2.912, 4.968, 10.033], [4.99, 6.88, 11.013], [0.987, 8.412, 0.811], [6.287, 0.325, 11.879]], "S": [[1.419, 11.846, 12.555], [13.321, 9.54, 4.104], [1.683, 8.358, 13.098], [10.793, 0.199, 1.796], [5.77, 8.805, 8.004], [13.782, 2.045, 1.799], [6.492, 6.11, 5.78], [1.663, 0.84, 8.887], [3.709, 12.271, 3.427], [8.064, 6.183, 13.017], [1.836, 10.307, 5.923], [5.072, 7.544, 13.142], [10.887, 11.017, 2.253], [13.66, 12.97, 0.51], [5.022, 4.632, 10.688], [13.09, 13.987, 10.162], [10.056, 5.243, 5.653], [2.297, 4.326, 7.986], [7.09, 13.112, 13.199], [7.839, 5.962, 2.537], [10.666, 7.655, 3.159], [9.778, 1.165, 10.963], [13.185, 8.049, 0.827], [12.099, 1.483, 13.115], [4.089, 0.661, 11.998], [0.998, 11.344, 9.246], [3.636, 13.017, 7.293], [7.634, 12.852, 2.428], [1.303, 0.801, 13.432], [6.708, 13.563, 6.109], [2.913, 7.181, 10.183], [4.004, 10.419, 11.022], [8.929, 1.704, 7.78], [6.616, 14.005, 9.83], [1.275, 10.422, 1.735], [10.189, 13.192, 5.028], [4.401, 10.853, 0.089], [10.915, 4.053, 2.167], [7.639, 9.473, 11.22], [1.506, 3.657, 11.195]], "Te": [[9.527, 12.11, 8.669], [11.975, 4.371, 10.932], [3.52, 4.053, 4.54], [4.654, 8.45, 3.266], [12.676, 8.233, 9.329], [13.958, 12.98, 3.7], [12.399, 10.356, 11.662], [10.306, 12.052, 12.415], [2.883, 4.465, 0.31], [13.934, 6.983, 7.121], [2.157, 6.674, 2.248], [14.314, 13.993, 6.314], [6.72, 10.078, 4.502], [11.811, 1.932, 5.272], [6.876, 2.731, 12.866], [14.007, 5.439, 3.89], [12.847, 3.382, 8.513], [10.347, 6.442, 13.671], [4.905, 4.292, 2.189], [2.011, 1.716, 5.0], [12.308, 10.957, 7.243], [13.629, 6.508, 11.256], [4.78, 0.677, 1.493], [5.203, 2.376, 7.786], [7.804, 9.633, 0.748], [7.548, 2.5, 4.161], [8.58, 1.933, 0.44], [8.798, 6.423, 9.085], [9.526, 8.419, 7.346]]}}, "run_times": ["melt and quench on a learned NEP in LAMMPS, and an anneal on PET-MAD-S 1.6, 6 runs (100 atoms): 1,117 to 1,717 s each on 4 vCPUs (AMD EPYC).", "r²SCAN+rVV10 relaxation in VASP, 6 runs (100 atoms): 668 to 3,524 s each on 16 vCPUs (AMD EPYC, Intel Xeon).", "r²SCAN response to a field in VASP, 4 runs (100 atoms): 1,478 to 2,640 s each on 16 vCPUs (AMD EPYC, Intel Xeon).", "r²SCAN+rVV10 force constants in VASP, 4 runs (100 atoms): 666 to 853 s each on 16 vCPUs (AMD EPYC, Intel Xeon).", "r²SCAN+rVV10 elastic constants in VASP, 6 runs (100 atoms): 1,147 to 1,597 s each on 16 vCPUs (AMD EPYC, Intel Xeon).", "HSE06 levels in VASP, 4 runs (100 atoms): 209 to 399 s each on 16 vCPUs (AMD EPYC).", "r²SCAN optical spectrum in VASP, 4 runs (100 atoms): 519 to 644 s each on 16 vCPUs (AMD EPYC, Intel Xeon)."]}